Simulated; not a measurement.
{"formula": "Bi2(SO4)(TeO3)2", "space_group": "C2/c", "property": "point defect", "of": {"defect": "F on O's site", "site": ["O", "8f", 0.1957, 0.2665, 0.6218]}, "method": {"name": "HSE06 supercell at one k-point, with the atoms held where r²SCAN left them after a search in PBEsol, and corrected for its size", "program": "VASP 6.6.1, with our DFT code for the band gap and the permittivities, and pydefect 0.10.1 for the correction", "known_error": "Twenty donors' levels were 0.13 eV from measured ones on average, but the eight deeper than 0.1 eV were 0.3 off and the worst 1.2."}, "notes": ["A charge more negative than −1 would be unusual for this defect, and isn't counted. Its last electrons may be trapped on the host's atoms beside it.", "Only the nearest neighbours are listed, so longer bonds may be left out.", "In such a compound of Bi, HSE06's gap may be too wide as well as too narrow, and the levels' depths err with it.", "The remaining notes are on the crystal's structure and ground state.", "With spin–orbit coupling a gap in r²SCAN is usually too narrow, so it needn't be nearer the real one than the gap without."], "caution": "Some of these results are doubtful; see the notes after them.", "values": {"host_band_gap_eV": 4.94, "stable_charges": [1, -1], "further_charges_may_be_stable": true, "transition_levels": [{"charges": "+1/-1", "above_valence_band_eV": 3.14, "below_conduction_band_eV": 1.8}]}, "structure": {"cell": {"a": 15.829, "b": 7.563, "c": 8.117, "beta": 112.79}, "sites": [["Bi", "8f", 0.1814, 0.1479, 0.1436], ["Te", "8f", 0.1139, 0.4263, 0.4647], ["S", "4e", 0, 0.8979, 0.25], ["O", "8f", 0.0128, 0.214, 0.9083], ["O", "8f", 0.0833, 0.0093, 0.2988], ["O", "8f", 0.1244, 0.3703, 0.2461], ["O", "8f", 0.1957, 0.2665, 0.6218], ["O", "8f", 0.2013, 0.3879, 0.0056]], "relaxed_in": "r²SCAN", "starting_structure": "a calculated one from the Materials Cloud three-dimensional crystals database, as copied in the data set Massive Atomic Diversity"}, "ground_state": {"method": "r²SCAN", "program": "our DFT code", "energy_above_hull_meV_per_atom": 0, "magnetic_order": "none"}, "notes_on_the_results": {"notes": ["Charges from +3 to −3 were calculated, in a supercell of 90 atoms whose images lie 9.6 Å apart. There, at one mean-value k-point, away from Γ, VASP relaxed 29 defect structures with PBEsol, and then, with r²SCAN, the best at each charge that the defect held. A relaxation stops, often at its first step in the second functional, once it is predicted to gain under 4 meV more in the first or 8 meV in the second, and that gain is counted. One that runs out of steps may have up to 50 meV left. The size correction (after Kumagai and Oba) uses a static permittivity of 14 to 21 by axis. Of three sites it is on the one that is lowest at a charge of +1, by 0.18 and 0.76 eV in PBEsol. Its other charges were started only there, and on another site its levels may differ. Of the five sites that O has, only three were calculated.", "VASP then ran HSE06 on five of the defect's structures and on the perfect cell, with the atoms held. Those are the states that were stable in r²SCAN or might become so, and the hybrid hasn't tested any other charge. The valence-band top is the perfect cell's highest level, moved by r²SCAN's step from its k-point to the true top, and the gap of 4.9 eV is HSE06's by our DFT code. These values leave out spin–orbit coupling, which narrows the ground state's gap by 0.38 eV.", "The study in r²SCAN has these doubts. At a charge of −3, but for the move of the conduction-band bottom to HSE06's, electrons are bound hardly more deeply than in the perfect crystal, if at all, and may lie on the host. So that charge isn't counted. Whether a charge more negative than −1 is stable isn't known, since that turns on an energy that this method can't give. The hybrid ran only on its structures, so a level beside a charge of −3 isn't settled here either.", "As the Fermi level rises through the gap, the defect's charge seems to go from +1 to −1, then −3. (+1/−1) lies 3.14 eV above the valence-band top and 1.80 eV below the conduction-band bottom. It takes more than one electron at once (negative U), and there the charge 0 lies 0.13 eV higher. (−1/−3) isn't settled, and came out 3.74 eV above the valence-band top and 1.20 eV below the conduction-band bottom. It takes more than one electron at once (negative U), and there the charge −2 lies 0.44 eV higher.", "Counting from the valence-band top, the study from r²SCAN's energies, in the same gap, has (+1/−1) at 3.05 eV; (−1/−3) at 3.69 eV. Not all of that study's levels are settled.", "At a charge of +1, it has 1 Te at 1.97 Å, where O had 1 Te at 1.87 Å and 1 Bi at 2.23 Å (of which 1 Bi is now 2.54 Å away). At a charge of −1, it has 2 Bi at 2.21 to 2.31 Å and 1 O at 2.65 Å, where O had 1 Te at 1.87 Å and 1 Bi at 2.23 Å (of which 1 Te is now 2.88 Å away), and lies 1.1 Å off the site. At a charge of −3, it has 1 Bi at 2.28 Å, 1 Te at 2.38 Å and 2 O at 2.61 to 2.66 Å, where O had 1 Te at 1.87 Å and 1 Bi at 2.23 Å (of which 1 Bi is now 3.01 Å away), and lies 1.6 Å off the site, and one Te atom has moved 0.9 Å towards the defect's site.", "The remaining notes are on the crystal's structure and ground state.", "Without spin–orbit coupling, a wide gap in r²SCAN of an oxide of Bi is typically within about 10% of the measured edge of absorption."]}, "run_times": {"this_property": ["Our DFT code, r²SCAN single point (30 atoms, 3×3×3 k-mesh): 16 s on 4 vCPUs (AMD EPYC).", "Our DFT code, HSE06 single point with band energies (30 atoms, 16 k-points, bands at 2 k-points): 2.5 min on 16 vCPUs (AMD EPYC).", "Our DFT code, r²SCAN single point with band energies (30 atoms, 48 k-points, bands at 4 k-points): 12 s on 16 vCPUs (AMD EPYC).", "Our DFT code, r²SCAN DFPT Γ-point phonons, permittivity and Born charges with their ground state (30 atoms, 3×3×3 k-mesh, further k-points of its own for the field's response): 1.8 min on 16 vCPUs (AMD EPYC).", "Our DFT code, r²SCAN DFPT Γ-point phonons with their ground state (30 atoms, 100 k-points): 4.0 min on 16 vCPUs (AMD EPYC).", "pydefect, finite-size charge corrections, 35 runs: 2 to 3 s each on 4 vCPUs, summing to 79 s.", "Its runs, timed or not, include those on the perfect crystal, and the semilocal search for the defect's structures."]}}